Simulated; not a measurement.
{"formula": "RbI", "space_group": "Fm-3m", "property": "relaxed structure and ground state", "method": {"name": "r²SCANh", "program": "dft", "in_general": "The crystal is relaxed with density functional theory in a plane-wave PAW code, using r²SCANh, a hybrid of r²SCAN with a tenth of exact exchange, with spin. DFT starts from a learned potential's guess (PET-MAD or PET-OMat) where that lies near the starting structure, and from the starting structure too where the guess goes far. A few collinear magnetic orders are tried wherever a moment survives, and the relaxation keeps the starting symmetry unless such an order lowers it. All this is at 0 K, for perfectly ordered crystals, without zero-point energy, spin–orbit coupling, a Hubbard U or long-range dispersion forces. Here r²SCAN relaxes each crystal first and searches its magnetic orders. r²SCANh then relaxes it again on a coarser k-mesh, and its energy is corrected to the usual mesh by the change that r²SCAN shows between the two. That leaves an error of about 2 meV per atom in an insulator, and up to 20 in a metal. Where both functionals give a crystal no moments and a gap of over 0.15 eV, and r²SCAN shows that the coarser mesh displaces its structure, that is corrected in the same way.", "caveats": ["Spin–orbit coupling, which is left out, may narrow this gap. In our tests on 207 iodides, pooled over methods from PBE and r²SCAN to hybrids and G₀W₀, it took 0.2 eV off the gap in the median, and up to 0.5."]}, "values": {"volume_Å3_per_atom": 50.66, "density_g_per_cm3": 3.48, "formation_energy_eV_per_atom": -1.758, "band_gap_eV": 5.0, "least_direct_gap_eV": 5.0, "magnetic_order": "none"}, "structure": {"cell": {"a": 7.4}, "sites": [["Rb", "4a", 0, 0, 0], ["I", "4b", 0.5, 0.5, 0.5]], "relaxed_in": "r²SCANh", "starting_structure": "a measured one from the Crystallography Open Database", "before_relaxation": {"space_group": "Fm-3m", "cell": {"a": 7.329}, "sites": [["Rb", "4a", 0, 0, 0], ["I", "4b", 0.5, 0.5, 0.5]]}}, "measured": ["Measured at an unlisted temperature: a = 7.342 Å (Wyckoff, Crystal Structures, volume 1, 1963; COD 9008710). The relaxed volume is 2.4% larger.", "The calculation began from the structure of COD 9009738 (the Crystallography Open Database).", "That cell is probably in kX units, and so 0.2% too short, which makes its volume 0.6% too small."], "notes_on_the_results": {"notes": ["Relaxed RbI: space group Fm-3m, 2 atoms in the primitive cell, 50.66 Å³ per atom, 3.48 g/cm³", "Neighbours: Rb has 6 I at 3.70 Å [RbI₆ octahedron]. I has 6 Rb at 3.70 Å.", "Formation energy: −1.758 eV per atom, from bcc Rb (space group Im-3m) and solid I₂ (space group Cmce).", "Magnetism: no moments.", "r²SCAN had relaxed the crystal to 50.66 Å³ per atom.", "Band gap (r²SCANh): 5.00 eV, direct, at Γ. Spin–orbit coupling, which is left out, may narrow this gap. In our tests on 207 iodides, pooled over methods from PBE and r²SCAN to hybrids and G₀W₀, it took 0.2 eV off the gap in the median, and up to 0.5. On this structure r²SCAN's gap is 4.45 eV, and direct."]}, "run_times": {"this_calculation": ["r²SCAN single point, 3 runs (2 atoms): from 2 s (3×3×3 k-mesh) to 8 s (5×5×5 k-mesh, spin-polarised) on 4 vCPUs (Intel Xeon), summing to 14 s.", "r²SCAN relaxation, 2 runs (2 atoms): 7 s (7×7×7 k-mesh, 2 steps) and 11 s (5×5×5 k-mesh, 4 steps) on 4 vCPUs (Intel Xeon).", "r²SCANh relaxation (2 atoms, 3×3×3 k-mesh, 2 steps): 11 s on 16 vCPUs (Intel Xeon).", "r²SCAN single point with band energies, 2 runs (2 atoms, 5×5×5 k-mesh): 2 s (bands at 29 k-points) and 3 s (bands at 2 k-points) on 4 vCPUs (Intel Xeon).", "r²SCANh single point (2 atoms, 4×4×4 k-mesh): 18 s on 16 vCPUs (Intel Xeon).", "Together these used 10 vCPU-minutes."]}}